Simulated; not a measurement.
{"formula": "La2NiPd3Al2", "space_group": "P3m1", "property": "Bader charges", "method": {"name": "r²SCAN, with Bader's analysis of the density", "program": "our DFT code", "known_error": "In our tests on over 100 crystals, our DFT code's and VASP's mean charges of an element differed by 0.01 e in the median, and by about 0.3 e at most, in perchlorates, where our DFT code's match a calculation with all the electrons."}, "notes": ["Sites are numbered by element in the order of the structure's list, and are given only where an element's atoms differ by 0.05 e or more.", "A Bader charge is not an oxidation state: in a salt it's usually smaller, and in an alloy it also counts how the atoms share the space.", "Our own script averages the atoms' charges, and gives any maximum of the density on a bond between two like atoms of a non-metal or metalloid to those atoms.", "Electrons between the atoms, as in an electride, count as an atom's unless the density has a maximum there."], "values": {"mean_charges_e": {"La": 1.51, "Ni": -1.12, "Pd": -1.52, "Al": 1.34}, "charges_of_unlike_sites_e": {"Pd1": -1.49, "Pd2": -1.61, "Pd3": -1.47, "Al1": 1.23, "Al2": 1.45}, "mean_basin_volumes_Å3": {"La": 22.6, "Ni": 19.9, "Pd": 24.9, "Al": 11.4}}, "structure": {"cell": {"a": 4.356, "c": 9.878}, "sites": [["La", "1a", 0, 0, 0], ["La", "1b", "1/3", "2/3", 0.4868], ["Ni", "1a", 0, 0, 0.2935], ["Pd", "1a", 0, 0, 0.6805], ["Pd", "1b", "1/3", "2/3", 0.1857], ["Pd", "1b", "1/3", "2/3", 0.8087], ["Al", "1c", "2/3", "1/3", 0.2507], ["Al", "1c", "2/3", "1/3", 0.7437]], "relaxed_in": "r²SCAN", "starting_structure": "a calculated one from the Open Quantum Materials Database"}, "ground_state": {"method": "r²SCAN", "program": "our DFT code", "energy_above_hull_meV_per_atom": 46, "magnetic_order": "none"}, "run_times": {"this_property": ["Our DFT code, r²SCAN single point with Bader charges (8 atoms, 576 k-points): 38 s on 4 vCPUs (AMD EPYC)."]}}